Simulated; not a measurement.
{"formula": "CsPuO2(CO3)", "space_group": "P6_3/mmc", "property": "magnetic ordering temperature, exchange couplings and magnons", "method": {"name": "r²SCAN+U (U = 1 eV on Pu) fit to collinear orders' energies, with a classical Monte Carlo", "program": "The DFT code and UppASD 6.0.2", "known_error": "Our tests had too few crystals with such spins to give its error."}, "notes": ["These values belong to the calculated collinear order, which may well not be the real one, and another order would have others.", "The couplings are from the energies of collinear orders, with the relaxed crystal held. 10 runs were made, in cells of up to 32 atoms. The k-meshes have 15 to 50 points.", "The Curie–Weiss temperature is much rougher than an ordering temperature, and can have the wrong sign where couplings compete.", "With the same couplings, quantum spins S would have mean-field and Curie–Weiss temperatures (S + 1)/S times as large as these classical ones.", "With a U the couplings and magnons may still be too strong. Classical spins order too low, which can hide that in the temperature.", "The remaining notes are on the crystal's structure and ground state.", "With spin–orbit coupling a gap in r²SCAN+U is usually too narrow, so it needn't be nearer the real one than the gap without.", "r²SCAN+U can choose the wrong magnetic order, or give one to a crystal that really has none."], "caution": "Some of these results are doubtful; see the notes after them.", "values": {"neel_temperature_K": null}, "structure": {"cell": {"a": 5.12, "c": 11.977}, "sites": [["Cs", "2a", 0, 0, 0], ["Pu", "2c", "1/3", "2/3", 0.25], ["C", "2d", "1/3", "2/3", 0.75], ["O", "4f", "1/3", "2/3", 0.0995], ["O", "6h", 0.8115, 0.623, 0.25]], "relaxed_in": "r²SCAN+U (U = 1 eV on Pu)", "starting_structure": "a calculated one, made by putting other elements into a structure from the Materials Project or the Crystallography Open Database and relaxing it with the learned potential PET-OMat"}, "ground_state": {"method": "r²SCAN+U", "program": "dft", "energy_above_hull_meV_per_atom": 0, "magnetic_order": "antiferromagnetic"}, "notes_on_the_results": {"notes": ["Because of the f moments of Pu, none of the figures below is given as a value.", "They are fitted to E = −Σ J e·e over pairs of unit vectors, so a positive J favours parallel spins. There are 3 couplings, out to 8.4 Å, which take in those of longer bonds. The fit misses the energies by 0.00 meV per spin, where those energies span 0.72 meV per spin. The spins are Pu 3.0 μB, by the orders' net moments. Spin–orbit coupling is left out, and the functional describes the f moments of Pu badly, so what follows may be far from the truth.", "The chief couplings in meV, each with the first atom's number of such neighbours and how their spins lie: Pu–Pu −0.16 (6 at 5.12 Å, 67% opposed), −0.01 (6 at 6.68 Å, 33% opposed), −0.01 (6 at 8.42 Å, opposed).", "All of one atom's couplings add up to: Pu +0.34 meV. In such a sum each counts as positive where it favours this order. In the model, parallel spins lie 0.72 meV per spin above this order, with the structure held.", "Cooled in UppASD, the model ends in a spiral or canted state, 0.08 meV per spin below this order. That gain is 31.5% of the cooled state's energy. In that state the Pu–Pu pairs at 5.12 Å that are parallel in this order have a mean cosine of −0.50, and the Pu–Pu pairs at 5.12 Å that are opposed in this order have a mean cosine of −0.50.", "In a classical Monte Carlo (UppASD) the cooled state orders at 0.68 K, against 1.9 K in mean field. That state isn't the collinear order that was calculated. In two directions or three the order has next to no stiffness against a slow twist, since its couplings are weak there, or cancel. The Monte Carlo's figure then rests on what little holds the order together, and on the shape of the sample that was simulated, so it isn't given as a value. Whether and where the real crystal orders would also depend on quantum fluctuations and on the anisotropy, which is left out. The Curie–Weiss temperature is −4.3 K for these classical spins.", "The remaining notes are on the crystal's structure and ground state.", "The ground state's moments on plutonium are the spins alone, without the orbital moments that spin–orbit coupling brings. The real moments on plutonium, and their order, may be quite different, or they may vanish."]}, "run_times": {"this_property": ["r²SCAN+U single point, 5 runs (32 atoms, spin-polarised): from 21 s to 75 s (both of those: 24 k-points) on 16 vCPUs (Intel Xeon), summing to 3.2 min.", "r²SCAN+U single point, 5 runs (spin-polarised): from 74 s (16 atoms, 50 k-points) to 2.2 min (32 atoms, 25 k-points) on 4 vCPUs (Intel Xeon), summing to 8.4 min.", "UppASD, classical Heisenberg Monte Carlo temperature scan with the model's ground state (4 spins and 36 couplings per cell, supercells of some thousands of spins): 2.5 min on 16 vCPUs (AMD EPYC).", "Together these used 2.1 vCPU-hours."]}}